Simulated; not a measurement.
{"formula": "EuZnB5O10", "space_group": "P2_1/c", "property": "magnetic ground state among collinear orders", "method": {"name": "r²SCAN", "program": "dft", "known_error": "On compounds whose moments are Eu's in our tests, it told rightly whether a magnet has a net moment or is an antiferromagnet in 40 of 65, gave a net moment to 25 of the 51 antiferromagnets, and gave moments to all 6 that have no magnetic order. Its competing phases and elements may have used any of our builds. Put on one zero, their energies agreed within 0.13 meV per atom in nine of ten, but about one magnetic run in fifty ended in another state."}, "notes": ["The moments are spins alone, and a site's is that within a sphere whose radius is about 0.4 of its atom's shortest bond.", "A label such as O3 counts that element's sites, in the structure's order.", "r²SCAN puts Eu's filled 4f levels too high, which narrows the gap of a compound of divalent Eu or closes it, and its volume can be 5% too small. It also binds trivalent Eu too weakly, by about 0.6 eV for each Eu atom beyond its usual error, in our test against measurement.", "Beside the open 4f shell of trivalent Ce, Eu or Yb, the gap in r²SCAN usually opens at the 4f levels, and was 4 to 8 times too narrow in our tests on five oxides."], "caution": "Some of these results are doubtful; see the notes after them.", "structure": {"cell": {"a": 8.659, "b": 7.607, "c": 12.462, "beta": 131.17}, "sites": [["Eu", "4e", 0.0489, 0.1835, 0.2384], ["Zn", "4e", 0.4832, 0.5883, 0.8749], ["B", "4e", 0.0905, 0.6738, 0.6063], ["B", "4e", 0.1519, 0.6002, 0.9976], ["B", "4e", 0.2751, 0.0304, 0.0542], ["B", "4e", 0.3452, 0.5766, 0.2604], ["B", "4e", 0.4805, 0.1875, 0.9139], ["O", "4e", 0.0248, 0.7273, 0.9824], ["O", "4e", 0.0887, 0.1043, 0.9174], ["O", "4e", 0.1157, 0.5506, 0.8794], ["O", "4e", 0.1988, 0.7092, 0.2314], ["O", "4e", 0.2365, 0.5302, 0.6483], ["O", "4e", 0.3124, 0.5348, 0.1293], ["O", "4e", 0.3175, 0.088, 0.8062], ["O", "4e", 0.3237, 0.6271, 0.5079], ["O", "4e", 0.4273, 0.1517, 0.4315], ["O", "4e", 0.4494, 0.1497, 0.1326]], "relaxed_in": "r²SCAN", "starting_structure": "a measured one from the Crystallography Open Database"}, "values": {"magnetic_order": "ferromagnetic", "kind_of_order_is_decided_in_this_method": false, "net_moment_μB_per_formula_unit": 6.0, "magnetisation_T": 0.45, "site_moments_μB": {"Eu": 5.96, "O3": -0.04}, "list_of_orders": [{"order": "parallel spins", "energy_meV_per_magnetic_atom": 0}, {"order": "spins opposed in none of the Eu–Eu pairs at 3.95 Å, all at 6.10 Å and none at 6.62 Å", "energy_meV_per_magnetic_atom": 0.3}, {"order": "spins opposed in none of the Eu–Eu pairs at 3.95 Å, none at 6.10 Å and all at 6.62 Å", "energy_meV_per_magnetic_atom": 0.4}, {"order": "spins opposed in none of the Eu–Eu pairs at 3.95 Å, all at 6.10 Å and all at 6.62 Å", "energy_meV_per_magnetic_atom": 0.6}, {"order": "spins opposed in all of the Eu–Eu pairs at 3.95 Å, all at 6.10 Å and none at 6.62 Å", "energy_meV_per_magnetic_atom": 2.8}]}, "ground_state": {"method": "r²SCAN", "program": "dft", "energy_above_hull_meV_per_atom": 0}, "notes_on_the_results": {"notes": ["By their coarse meshes of k-points, the list's energies can be several meV off.", "Its Eu has a moment of about 6 μB, which marks it as trivalent, or nearly so. The real trivalent ion has no moment in its ground state, since its orbital moment, which is left out here, cancels its spin. r²SCAN also puts its one empty majority-spin 4f level at or just above the Fermi level, which closes any real gap or makes it far too narrow.", "The magnetic order is undecided, since the lowest states are too close to rank with confidence. One of them has opposed spins and no net moment, and the values are for another.", "This is the lowest state found from 14 collinear starts. The list's distances and energies, per Eu, are from rougher runs with fewer k-points, on the structure relaxed from parallel spins. With the full k-points, and relaxed only where that promised a gain, the best other state lies 0.3 meV per Eu higher. In the rougher runs, an opposed order at +2.8 meV per Eu has a gap in r²SCAN that is 0.15 eV wider than parallel spins'. The list leaves out further states, from +1.5 up."]}}